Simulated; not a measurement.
{"formula": "KTaCl6", "space_group": "C2/c", "property": "refractive index and optical absorption", "method": {"name": "r²SCAN+rVV10 by independent particles, moved to HSE06's gap, without excitons, local fields, phonons or spin–orbit coupling", "program": "dft", "known_error": "In our tests on 54 crystals with direct gaps over 1.2 eV, it missed the refractive index measured below the gap by 3% on average, while Abbe numbers were about a quarter too high, and absorption near the edge was often only half the measured."}, "notes": ["The onsets share the error of HSE06's gap. We have no test on such crystals, and in our tests on other compounds of early transition metals HSE06 was usually wider than the measured gap, mostly an edge of absorption, by 0.4 to 1.0 eV.", "Coordinates of k are in the reciprocal axes of the conventional cell.", "The remaining notes are on the crystal's structure and ground state.", "The gap of a halide in r²SCAN+rVV10 is typically 25 to 35% too narrow, by our tests."], "caution": "Some of these results are doubtful; see the notes after them.", "values": {"refractive_index_at_long_wavelengths": 1.96, "electronic_permittivity": 3.82, "refractive_index_at_589_nm": 2.04, "refractive_index_at_589_nm_by_polarisation": {"nearly perpendicular to the ab plane": 2.03, "along b": 2.03, "at 6° from a": 2.05}, "birefringence_at_long_wavelengths": 0.015, "birefringence_at_589_nm": 0.022, "abbe_number": 15, "onset_of_direct_absorption_at_1_per_μm_eV": 3.98, "onset_above_band_gap_eV": 0.12, "onset_of_direct_absorption_at_10_per_μm_eV": 4.1, "direct_absorption_at_589_nm_per_μm": 0, "efficiency_of_an_ideal_solar_cell_0.5_μm_thick_by_direct_absorption_percent": 0.0}, "structure": {"cell": {"a": 11.735, "b": 6.111, "c": 11.823, "beta": 101.77}, "sites": [["K", "4e", 0, 0.09, 0.25], ["Ta", "4c", 0.25, 0.25, 0], ["Cl", "8f", 0.0767, 0.4033, 0.8933], ["Cl", "8f", 0.1453, 0.0649, 0.5319], ["Cl", "8f", 0.2132, 0.4077, 0.1709]], "relaxed_in": "r²SCAN+rVV10", "starting_structure": "a calculated one from the Materials Project"}, "ground_state": {"method": "r²SCAN+rVV10", "program": "dft", "energy_above_hull_meV_per_atom": 0, "magnetic_order": "none"}, "notes_on_the_results": {"notes": ["Every transition is moved up by 0.86 eV, which makes the least direct gap 3.89 eV, as in HSE06. The band gap in HSE06 is 3.87 eV, and without phonons nothing is absorbed between the two.", "The transition across r²SCAN+rVV10's least direct gap, at the zone-boundary point k = (0.5, 0.5, −0.5), is forbidden or nearly so: its Kane energy 2|p|²/m is under 0.01 eV. The first transition at that point whose mean Kane energy is 1 eV or more lies 0.58 eV higher.", "The polarisations' onsets lie close together: their spread, from where one reaches 1 per μm to where all do, is 0.05 eV.", "Up to 11 eV, the mean ε₂, smoothed by 0.1 eV, has peaks of 6.9 at 4.7 eV, 3.8 at 7.9 eV and 3.8 at 9.2 eV.", "Spin–orbit coupling, which is left out, narrows the least direct gap by 0.06 eV, and may move the onsets by as much."]}, "run_times": {"this_property": ["HSE06 single point with band energies (16 atoms, 15 k-points, bands at 7 k-points): 12 s on 16 vCPUs (AMD EPYC).", "r²SCAN+rVV10 single point with independent-particle optics (16 atoms, 50 k-points, 149 bands, k·p interpolation between the k-points): 82 s on 4 vCPUs (Intel Xeon).", "r²SCAN+rVV10 single point with independent-particle optics (16 atoms, 50 k-points, 1 k-point for the optics, 43 empty bands): 42 s on 4 vCPUs (Intel Xeon).", "Together these used 11 vCPU-minutes."]}}